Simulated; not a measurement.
{"formula": "Na2SrBr4", "space_group": "Imma", "property": "electric field gradients and quadrupole couplings", "method": {"name": "r²SCAN+rVV10", "program": "dft", "known_error": "In our tests on 74 crystals, 83 quadrupole couplings of various elements lay typically 10% from the measured ones, and within 25% four times in five, though small ones can be far off."}, "notes": ["The gradients are for atoms at rest. Vzz is the tensor's principal value of largest size. A coupling is the size of eQVzz/h, for the isotope's tabulated quadrupole moment Q (Stone, IAEA, INDC(NDS)-0833, 2021). A site's number counts its element's sites in the structure's order.", "The remaining notes are on the crystal's structure and ground state.", "The gap of a halide in r²SCAN+rVV10 is typically 25 to 35% too narrow, by our tests."], "caution": "Some of these results are doubtful; see the notes after them.", "values": {"sites": {"Na1": {"Vzz_1e21_V_per_m2": 0.25, "asymmetry": 0.03, "isotope": "23Na", "quadrupole_coupling_size_MHz": 0.629, "highest_NQR_line_MHz": 0.314}, "Na2": {"Vzz_1e21_V_per_m2": -0.43, "asymmetry": 0.28, "isotope": "23Na", "quadrupole_coupling_size_MHz": 1.07, "highest_NQR_line_MHz": 0.544}, "Sr": {"Vzz_1e21_V_per_m2": -2.18, "asymmetry": 0.72, "isotope": "87Sr", "quadrupole_coupling_size_MHz": 16.1, "highest_NQR_line_MHz": 2.57}, "Br1": {"Vzz_1e21_V_per_m2": 3.38, "asymmetry": 0.75, "Vzz_axis": "towards a neighbouring Na", "isotope": "79Br", "quadrupole_coupling_size_MHz": 25.2, "highest_NQR_line_MHz": 13.7}, "Br2": {"Vzz_1e21_V_per_m2": -2.73, "asymmetry": 0.83, "Vzz_axis": "at 80° to its shortest bond (to Na)", "isotope": "79Br", "quadrupole_coupling_size_MHz": 20.3, "highest_NQR_line_MHz": 11.3}}}, "structure": {"cell": {"a": 8.527, "b": 9.01, "c": 12.147}, "sites": [["Na", "4c", 0.25, 0.25, 0.25], ["Na", "4e", 0, 0.25, 0.6418], ["Sr", "4a", 0, 0, 0], ["Br", "8h", 0, 0.0233, 0.2473], ["Br", "8i", 0.2403, 0.25, 0.0039]], "relaxed_in": "r²SCAN+rVV10", "starting_structure": "a calculated one from the Alexandria database"}, "ground_state": {"method": "r²SCAN+rVV10", "program": "dft", "energy_above_hull_meV_per_atom": 57, "magnetic_order": "none"}, "notes_on_the_results": {"notes": ["By Löwdin's projections, Br1's p orbital along the axis of Vzz holds 1.87 electrons, and the two across it 1.89 each on average; Br2's p orbital along the axis of Vzz holds 1.87 electrons, and the two across it 1.84 each on average. These counts move charge from anions to cations, so they compare only between sites with like neighbours, and to about 0.03 electron. In our tests an imbalance of under 0.2 electron followed the gradient poorly.", "Where the asymmetry is near 1, Vzz's sign and axis say little."]}, "run_times": {"this_property": ["r²SCAN+rVV10 single point with electric field gradients (14 atoms, 96 k-points): 12 s on 16 vCPUs (Intel Xeon).", "r²SCAN+rVV10 single point (14 atoms, 96 k-points): 16 s on 16 vCPUs (Intel Xeon).", "Together these used 7.5 vCPU-minutes."]}}